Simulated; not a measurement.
{"formula": "Ti2CuGa2", "space_group": "P4/mbm", "property": "relaxed structure and formation energy", "method": {"name": "r²SCAN", "program": "dft", "known_error": "On alloys and other crystals with few anions or none in our tests, it missed measured formation enthalpies by 0.05 eV per atom and volumes by 1.5% on average. Its competing phases and elements may have used any of our builds. Put on one zero, their energies agreed within 0.13 meV per atom in nine of ten, but about one magnetic run in fifty ended in another state."}, "notes": ["A learned potential took the relaxation's first steps, and DFT finished it. No distortion of lower symmetry was looked for, except any that an order of spins or orbitals brings, so the crystal may be unstable against one.", "The hull is built from a list of measured and predicted phases of these elements, in the same method. Most of those were relaxed by a learned potential and then loosely by DFT, which in a few left the potential's cell as it was.", "In our tests the cohesive energies of 22 transition metals missed by 0.4 eV per atom on average, and a compound carries its elements' errors in proportion.", "The states at the Fermi level are averaged over about 0.1 eV.", "The formation energy is relative to ω-Ti (lower in r²SCAN than its usual form), fcc Cu and α-Ga.", "Our list of phases has no other structure of this formula, so none was compared."], "structure": {"cell": {"a": 6.211, "c": 3.958}, "sites": [["Ti", "4g", 0.1638, 0.6638, 0], ["Cu", "2b", 0, 0, 0.5], ["Ga", "4h", 0.3593, 0.8593, 0.5]], "relaxed_in": "r²SCAN", "before_relaxation": {"source": "a calculated one from the Alexandria database", "space_group": "P4/mbm", "cell": {"a": 6.283, "c": 3.968}, "sites": [["Ti", "4g", 0.1634, 0.6634, 0], ["Cu", "2b", 0, 0, 0.5], ["Ga", "4h", 0.3592, 0.8592, 0.5]]}}, "values": {"formation_energy_eV_per_atom": -0.373, "energy_above_hull_meV_per_atom": 66, "cohesive_energy_eV_per_atom": 4.16, "band_gap_eV": 0.0, "states_at_fermi_level_per_eV_per_atom": 0.43, "unenhanced_sommerfeld_coefficient_mJ_per_K2_per_mol_of_atoms": 1.0, "density_g_per_cm3": 6.5, "volume_Å3_per_atom": 15.27, "magnetic_order": "none", "dimensions_of_bonding": 3, "is_polar": false, "nearest_neighbours_Å": {"Cu–Ga": 2.4, "Ti–Ga": 2.62}, "neighbours": {"Ti": "6 Ga (2 at 2.62 and 4 at 2.74 Å), 5 Ti (1 at 2.88 and 4 at 3.29 Å) and 4 Cu at 3.05 Å", "Cu": "4 Ga at 2.40 Å and 8 Ti at 3.05 Å [cuboctahedron]", "Ga": "2 Cu at 2.40 Å, 1 Ga at 2.47 Å and 6 Ti (2 at 2.62 and 4 at 2.74 Å)"}, "shortest_distances_of_other_pairs_Å": {"Cu–Cu": 3.96}, "lowest_mixture_of_other_formulas": [{"formula": "TiCuGa", "space_group": "P6_3/mmc", "share_of_atoms": 0.6, "formation_energy_eV_per_atom": -0.379, "structure_is_by_analogy": true}, {"formula": "TiGa", "space_group": "P4/mmm", "share_of_atoms": 0.4, "formation_energy_eV_per_atom": -0.527, "structure_is_from": "the Materials Project"}], "energy_above_that_mixture_meV_per_atom": 66}, "notes_on_the_results": {"notes": ["No lower state came from starting with parallel or opposed spins."]}, "run_times": {"relaxation_and_ground_state": ["The learned potential PET-MAD, first guess at the structure, which DFT may not use (10 atoms): 12 s on 4 vCPUs (AMD EPYC).", "r²SCAN single point, 10 runs: from 9 s (10 atoms, 192 k-points, light settings) to 31 s (20 atoms, 96 k-points, spin-polarised, light settings) on 4 vCPUs (AMD EPYC), summing to 3.1 min.", "r²SCAN single point (20 atoms, 96 k-points, spin-polarised, light settings): 14 s on 16 vCPUs (AMD EPYC).", "r²SCAN relaxation (10 atoms, 250 k-points, 5 steps): 14 s on 4 vCPUs (AMD EPYC).", "r²SCAN single point with band energies (10 atoms, 300 k-points, bands at 163 k-points): 9 s on 16 vCPUs (AMD EPYC).", "Together these used 20 vCPU-minutes."]}}